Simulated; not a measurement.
{"formula": "Ba6Au5Sn", "space_group": "Immm", "property": "Bader charges", "method": {"name": "r²SCAN, with Bader's analysis of the density", "program": "our DFT code", "known_error": "In our tests on over 100 crystals, our DFT code's and VASP's mean charges of an element differed by 0.01 e in the median, and by about 0.3 e at most, in perchlorates, where our DFT code's match a calculation with all the electrons."}, "notes": ["A Bader charge is not an oxidation state: in a salt it's usually smaller, and in an alloy it also counts how the atoms share the space.", "Our own script averages the atoms' charges, and gives any maximum of the density on a bond between two like atoms of a non-metal or metalloid to those atoms.", "Electrons between the atoms, as in an electride, count as an atom's unless the density has a maximum there.", "The values leave out spin–orbit coupling."], "structure": {"cell": {"a": 5.662, "b": 8.154, "c": 17.118}, "sites": [["Ba", "4g", 0, 0.24, 0], ["Ba", "8l", 0, 0.2519, 0.3309], ["Au", "2b", 0, 0.5, 0.5], ["Au", "4i", 0, 0, 0.1673], ["Au", "4j", 0.5, 0, 0.3379], ["Sn", "2c", 0.5, 0.5, 0]], "relaxed_in": "r²SCAN", "starting_structure": "a calculated one from the Alexandria database"}, "values": {"mean_charges_e": {"Ba": 1.23, "Au": -1.19, "Sn": -1.42}, "mean_basin_volumes_Å3": {"Ba": 27.9, "Au": 37.0, "Sn": 42.8}}, "ground_state": {"method": "r²SCAN", "program": "our DFT code", "energy_above_hull_meV_per_atom": 44, "magnetic_order": "none"}, "run_times": {"this_property": ["Our DFT code, r²SCAN single point with Bader charges (12 atoms, 240 k-points): 24 s on 16 vCPUs (AMD EPYC)."]}}